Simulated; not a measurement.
{"formula": "Sc2IrGe2", "space_group": "C2/m", "property": "optical response and colour of a metal", "method": {"name": "r²SCAN", "program": "dft", "known_error": "In our tests on 21 metals, its reflectance near 633 nm missed the measured one by 4 percentage points in the median, but by 19 to 28 in copper, TiN and AuAl₂, and in an earlier test by 38 in VN."}, "notes": ["The spectrum is that of independent particles, without local fields or spin–orbit coupling. The free electrons' damping isn't calculated, but taken as 0.1 eV. The transitions between bands are smeared by 0.1 eV, and their lifetimes, which would smooth peaks and dips, are left out.", "A reflectance is a flat surface's at normal incidence, and the colour is that of its mirror reflection in daylight. They and ε are means over polarisations. The film is free-standing and has that mean ε, and the sunlight is AM1.5G. The sphere is far smaller than the wavelength, and a value for a range is a mean over photon energy.", "The lowest plasmon is taken as the first energy at which ε₁ rises through zero with an ε₂ under 2, or under 5 if that zero is sharp. The strongest peak of energy loss can lie far higher. Over 8 eV ε₁ often grazes zero, so the plasmon can be many eV wide, and another zero could have counted. Its energy hasn't been tested against measurement."], "caution": "The crystal's structure or ground state is in some doubt; see the notes after the results.", "structure": {"cell": {"a": 9.974, "b": 4.133, "c": 9.781, "beta": 115.97}, "sites": [["Sc", "4i", 0.0056, 0, 0.3279], ["Sc", "4i", 0.1855, 0, 0.1189], ["Ir", "4i", 0.275, 0, 0.6681], ["Ge", "4i", 0.357, 0, 0.4475], ["Ge", "4i", 0.4705, 0, 0.113]], "relaxed_in": "r²SCAN", "starting_structure": "a calculated one, made by putting other elements into a structure from the Materials Project or the Crystallography Open Database and relaxing it with the learned potential PET-OMat"}, "values": {"unscreened_plasma_energy_of_free_electrons_eV": 2.93, "least_unscreened_plasma_energy_over_polarisations_eV": 2.27, "polarisation_of_plasmon_and_onset": "in the direction in which the crystal conducts best", "lowest_plasmon_eV": 17.43, "interband_onset_eV": null, "reflectance_percent": {"450 nm": 45, "550 nm": 50, "633 nm": 48, "650 nm": 47}, "permittivity_at_633_nm": {"ε1": 8.7, "ε2": 18}, "interband_ε2": {"0.5 eV": 40, "0.75 eV": 30, "1 eV": 25, "1.25 eV": 23, "1.5 eV": 19, "2 eV": 19, "3 eV": 16, "5 eV": 11}, "colour_CIELAB": {"L*": 75, "a*": -2, "b*": 4, "C*": 4}, "sunlight_absorbed_by_an_opaque_piece_percent": 50, "daylight_through_a_10_nm_film_percent": 24, "width_of_hyperbolic_range_eV": 0.0, "absorption_of_a_small_sphere_in_water_um2_per_um3": {"400 to 700 nm": 13, "700 to 1350 nm": 5.7}, "mean_interband_ε2_from_800_to_2500_nm": 26}, "ground_state": {"method": "r²SCAN", "program": "dft", "energy_above_hull_meV_per_atom": 25, "magnetic_order": "none"}, "notes_on_the_results": {"notes": ["The free electrons' plasma energy is 2.93 eV (3.7 along b, 2.7 at 22° from a and 2.3 at 48° from c). The plasmon is given for light polarised in the direction in which the crystal conducts best. That polarisation's ε₁ first rises through zero at 0.91 eV, but with an ε₂ of 22 that is too damped to count as a plasmon. The lowest zero that is sharp, or has little loss, is the plasmon at 17.43 eV.", "For light polarised in the direction in which the crystal conducts best, the ε₂ of the transitions between bands is already over 1 at 0.3 eV, the lowest energy that is looked at, so no onset is given. A clear window, in which it stays under 1 just above the plasmon, is looked for only where the plasmon lies under 5 eV.", "At 633 nm, depending on the polarisation, the reflectance runs from 45 to 49%, a contrast of 4 points.", "The absorption of a small sphere of it in water has no strong, clear peak between 0.5 and 5 eV, but rises to 48 μm² per μm³ by 5 eV. The sphere's plasmon needs ε₁ near −3.5 and a small ε₂.", "From 3.98 eV to 4.95 eV, ε₁ is negative for one polarisation and positive for another, and that is the widest of several such stretches. But to count as hyperbolic it has to be larger in size than ε₂ in both, and no such range is 0.05 eV wide. Within that stretch it comes nearest at 4.70 eV, where ε is −1.9 + 12i perpendicular to the ab plane and 2.0 + 12i along b.", "The remaining notes are on the crystal's structure and ground state.", "Another structure of this formula, one from OQMD in space group P4/mbm, lies 16 meV per atom below the crystal."]}, "run_times": {"this_property": ["r²SCAN single point with independent-particle optics (10 atoms, 450 k-points, 152 bands, k·p interpolation between the k-points): 67 s on 16 vCPUs (AMD EPYC)."]}}